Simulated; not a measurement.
{"formula": "MgFeCrO4", "space_group": "P4_122", "property": "electronic permittivity and Born charges", "method": {"name": "HSE06 perturbation theory, with the ions held, on the structure from r²SCAN+U (U = 2.5 eV on Fe and 1 eV on Cr), in its magnetic order", "program": "dft", "known_error": "In our tests of HSE06 on 15 magnetic insulators, beside four in which it gave no value or didn't finish, the electronic permittivity was typically 6% from the measured one, and no crystal's mean error was much over 10%, except in two compounds of Eu, whose values were 20 and 51% too high."}, "notes": ["The indices and the reflectance, at normal incidence, hold well below the gap and above the vibrations, and the polarisability is by Clausius and Mossotti's relation. A single permittivity is a mean over directions, and the single index and the reflectance follow from the mean electronic permittivity. The principal indices are listed lowest first, and the birefringence is their spread.", "Tensors have x along a and y in the plane of a and b, and a Born tensor is that of the atom at its site's listed position, with a row for each direction of the field. An element's sites are numbered in the structure's order.", "The structure's stability wasn't tested in HSE06.", "The remaining notes are on the crystal's structure and ground state.", "In our tests on oxides, the gap in r²SCAN with a U missed measured ones by 0.5 eV on average, and was about as often too wide as too narrow.", "r²SCAN+U can choose the wrong magnetic order, or give one to a crystal that really has none."], "structure": {"cell": {"a": 5.94, "c": 8.41}, "sites": [["Mg", "4c", 0.2519, 0.2519, 0.375], ["Fe", "4a", 0, 0.2524, 0], ["Cr", "4b", 0.5, 0.2497, 0], ["O", "8d", 0.0214, 0.2536, 0.7584], ["O", "8d", 0.2544, 0.4797, 0.9869]], "relaxed_in": "r²SCAN+U (U = 2.5 eV on Fe and 1 eV on Cr)", "starting_structure": "a calculated one from the Open Quantum Materials Database"}, "values": {"electronic_permittivity": 4.19, "refractive_index": 2.05, "principal_refractive_indices": [2.047, 2.047, 2.047], "birefringence": 0.001, "reflectance_below_the_gap": 0.118, "electronic_polarisability_Å3_per_formula_unit": 9.13, "electronic_permittivity_tensor": [[4.19, 0, 0], [0, 4.19, 0], [0, 0, 4.19]], "born_charges_e": [{"site": "Mg", "mean": 2.24, "tensor": [[2.24, 0, -0.02], [0, 2.24, 0.02], [0.02, -0.02, 2.24]]}, {"site": "Fe", "mean": 3.46, "tensor": [[4.29, 0, -1.14], [0, 2.65, 0], [-1.16, 0, 3.44]]}, {"site": "Cr", "mean": 2.78, "tensor": [[3.34, 0, 0.93], [0, 2.16, 0], [0.89, 0, 2.83]]}, {"site": "O1", "mean": -2.15, "tensor": [[-2.05, -0.01, 0.17], [-0.11, -2.29, -0.06], [0.22, -0.01, -2.11]]}, {"site": "O2", "mean": -2.09, "tensor": [[-2.18, 0.12, 0.01], [0.05, -1.93, 0.22], [-0.03, 0.16, -2.15]]}]}, "ground_state": {"method": "r²SCAN+U", "program": "dft", "energy_above_hull_meV_per_atom": 18, "magnetic_order": "ferrimagnetic"}, "run_times": {"this_property": ["HSE06 single point (28 atoms, 3×3×3 k-mesh, spin-polarised): 2.0 min on 16 vCPUs (Intel Xeon).", "HSE06 DFPT permittivity and Born charges with their ground state (28 atoms, 3×3×3 k-mesh, further k-points of its own for the field's response, spin-polarised): 7.2 min on 32 vCPUs (Intel Xeon).", "Together these used 4.4 vCPU-hours."]}}